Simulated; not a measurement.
{"material": "Ta(110) on Ca-ended CaZrO₃(010) (orthorhombic perovskite structure)", "family": "metal films on oxides and halides", "design": {"metal": "Ta(110)", "substrate": "CaZrO3(010):Ca"}, "interface": "Ta(110) on Ca-ended CaZrO₃(010) (orthorhombic perovskite structure)", "metal_structure": "bcc", "model": "A clean film on a clean face, at 0 K. It is strained to a common cell with at least six of its atoms to a layer, and never to a smaller one or a multiple of that, even where the two lattices match, so it usually meets the face at many different sites. The work of adhesion is the work to part them, or twice the metal's surface energy if that is less. The contact angle follows from it by the Young–Dupré equation.", "method": "r²SCAN+rVV10 with PAW at 450 eV, in the DFT code. The learned potential PET-MAD searched for the face's reconstruction and the film's placing, and DFT relaxed the lowest that it found, with the ceramic's lower half held and the film's outer layers rigid. There is no dipole correction. Each material's crystal and surface energy, and an insulator's band edges, were calculated once beforehand, and aren't among this design's timed runs.", "check_against_measurements": {"summary": "The work of adhesion was compared with published wetting, mostly read at second hand (Harding 1970, Ogino 1973, Li 1992, Gladkikh 2015, and others). Nearly all is of liquid drops, whose works were divided by 0.78, the median ratio of the liquids' measured tensions to the calculated surface energies. On 46 pairs, changes were 0.73 J/m² off, against 0.84 for predicting none, but changes of substrate alone were no better than predicting none, and Fe, Co and Ni on silica came out about 1 J/m² too low. So the least change is supported only for a change of metal. A single contact angle, fitted to all pairs, does better, at 0.60. Pairs that reacted in the laboratory were left out, though some are allowed here, such as Ti on MgO. The angle was not scored, and the height and the barrier are unchecked. Three pairs that were found later, on Y₂O₃ and BaTiO₃, were missed by 0.4 to 0.6 J/m², and leave those figures nearly as they are. Only 16 of the listed crystals were compared, so the rest are unchecked, as are films of Sb, Bi and compounds.", "properties": {"work of adhesion": {"bar": "missed, with an error in a change of 0.73 J/m² where at most 0.45 was allowed, and 73% of signs right where 80% were needed", "least_change_taken_as_resolved": "0.8 J/m²"}}, "failed": {"a work of adhesion's change between two substrates": "an error in a change of 0.68 J/m², against a bar of 0.45 and 0.60 for predicting no change"}}, "warnings": ["This face's ending names its highest atoms, or an ionic crystal's highest cation, which needn't make up its whole outer plane.", "A barrier below about 1 eV may be no barrier at all, since r²SCAN's Fermi level stops near its own conduction edge, which lies up to 0.8 eV below HSE06's."], "work_of_adhesion_J_per_m2": 1.66, "work_to_part_J_per_m2": 1.66, "work_to_part_before_sides_relax_J_per_m2": 2.86, "work_to_part_by_PET_MAD_J_per_m2": 1.43, "given_back_as_sides_relax_J_per_m2": {"film": 0.89, "ceramic": 0.32}, "contact_angle_degrees": 115, "metal_surface_energy_J_per_m2": 2.86, "ceramic_surface_energy_mean_of_both_faces_J_per_m2": 1.48, "first_layer_above_highest_ceramic_atom_angstrom": 2.35, "first_layer_to_nearest_ceramic_atom": {"Ta–Ca": {"least_angstrom": 2.96, "mean_angstrom": 3.16, "film_atoms": 8, "film_atoms_near_the_least": 6, "near_means_within_angstrom": 0.35}, "Ta–O": {"least_angstrom": 2.04, "mean_angstrom": 2.91, "film_atoms": 8, "film_atoms_near_the_least": 4, "near_means_within_angstrom": 0.35}, "Ta–Zr": {"least_angstrom": 4.07, "mean_angstrom": 4.73, "film_atoms": 8, "film_atoms_near_the_least": 4, "near_means_within_angstrom": 0.35}}, "in_the_top_angstrom_of_a_cell_of_the_bare_face": "2 O and 2 Ca", "area_angstrom2": 64.1, "film_principal_strains": [0.0686, -0.0242], "angle_as_laid_between_film_shortest_in_plane_bond_and_face_shortest_repeat_degrees": 14.5, "k_mesh": [5, 3, 1], "electron_barrier_with_HSE06_edges_eV": 0.94, "ceramic_HSE06_gap_on_its_mesh_eV": 5.66, "barrier_range_over_the_middle_atoms_eV": 0.41, "barrier_definition": "The bulk's HSE06 conduction edge, lined up on the electrostatic potential at the slab's middle atoms, less the slab's r²SCAN+rVV10 Fermi level. The range is the span of those atoms' line-ups. That span is between single sites of a thin, relaxed slab, and isn't the mean's error. In 173 test designs the innermost atoms alone moved the mean by at most about 0.25 eV.", "bulk_HSE06_and_r2SCAN_edges_seconds_on_16_CPUs": 69, "crystals": ["CaZrO₃ is indexed in Pnma, with a = 5.755 Å, b = 7.991 Å, c = 5.565 Å, as DFT relaxed it. It started from the Crystallography Open Database's entry 1532747, which PET-MAD relaxed first."], "structure_relaxed_by_PET_MAD": {"cell_angstrom": [[0.0, 5.755, 0.0], [-11.13, 0.0, 0.0], [0.0, 0.0, 34.835]], "elements": ["Ca", "Ca", "Ca", "Ca", "O", "O", "O", "O", "O", "O", "O", "O", "Zr", "Zr", "Zr", "Zr", "O", "O", "O", "O", "Ca", "Ca", "Ca", "Ca", "O", "O", "O", "O", "O", "O", "O", "O", "Zr", "Zr", "Zr", "Zr", "O", "O", "O", "O", "Ca", "Ca", "Ca", "Ca", "O", "O", "O", "O", "O", "O", "O", "O", "Zr", "Zr", "Zr", "Zr", "O", "O", "O", "O", "Ca", "Ca", "Ca", "Ca", "O", "O", "O", "O", "O", "O", "O", "O", "Zr", "Zr", "Zr", "Zr", "O", "O", "O", "O", "Ta", "Ta", "Ta", "Ta", "Ta", "Ta", "Ta", "Ta", "Ta", "Ta", "Ta", "Ta", "Ta", "Ta", "Ta", "Ta", "Ta", "Ta", "Ta", "Ta", "Ta", "Ta", "Ta", "Ta", "Ta", "Ta", "Ta", "Ta", "Ta", "Ta", "Ta", "Ta"], "positions_angstrom": [[-2.591, 5.606, 19.767], [-8.31, 5.645, 19.663], [-5.6, 2.511, 19.738], [-0.151, 2.842, 19.675], [-2.452, 3.199, 19.965], [-8.011, 2.406, 19.982], [-0.276, 0.53, 19.966], [-5.914, 0.072, 19.963], [-3.811, 1.115, 18.298], [-9.329, 1.058, 17.991], [-4.57, 3.915, 18.176], [-9.955, 4.099, 18.382], [-2.833, 2.909, 17.882], [-8.35, 2.855, 17.899], [-5.506, 5.726, 17.887], [-11.081, 5.83, 17.873], [-1.704, 4.689, 17.627], [-7.274, 4.628, 17.611], [-1.028, 1.841, 17.528], [-6.58, 1.756, 17.54], [-2.72, 0.297, 15.854], [-8.328, 0.275, 15.885], [-0.034, 3.168, 15.809], [-5.593, 3.154, 15.878], [-3.326, 2.637, 15.889], [-8.887, 2.704, 15.895], [-4.976, 5.514, 15.886], [-10.61, 5.489, 15.883], [-1.094, 1.708, 14.348], [-6.649, 1.716, 14.358], [-1.694, 4.588, 14.354], [-7.25, 4.597, 14.36], [-5.58, -0.012, 13.86], [-11.146, -0.014, 13.845], [-2.774, 2.865, 13.846], [-8.318, 2.868, 13.861], [-4.484, 3.994, 13.465], [-10.053, 3.988, 13.475], [-3.857, 1.115, 13.473], [-9.423, 1.115, 13.496], [-2.859, 5.455, 11.866], [-8.423, 5.455, 11.866], [-5.488, 2.578, 11.866], [-11.053, 2.578, 11.866], [-2.177, 3.12, 11.866], [-7.742, 3.12, 11.866], [-0.605, 0.242, 11.866], [-6.17, 0.242, 11.866], [-3.911, 1.182, 10.366], [-9.476, 1.182, 10.366], [-4.437, 4.059, 10.365], [-10.001, 4.059, 10.365], [-2.78, 2.863, 9.888], [-8.345, 2.863, 9.888], [-5.567, 5.741, 9.888], [-0.002, 5.741, 9.888], [-1.665, 4.584, 9.385], [-7.23, 4.584, 9.385], [-1.117, 1.706, 9.384], [-6.682, 1.706, 9.384], [-2.625, 0.254, 7.749], [-8.19, 0.254, 7.749], [-0.157, 3.131, 7.749], [-5.721, 3.131, 7.749], [-3.417, 2.656, 7.872], [-8.982, 2.656, 7.872], [-4.93, 5.534, 7.872], [-10.495, 5.534, 7.872], [-1.201, 1.574, 6.319], [-6.766, 1.574, 6.319], [-1.581, 4.452, 6.319], [-7.146, 4.452, 6.319], [-5.436, 0.012, 5.963], [-11.0, 0.012, 5.963], [-2.911, 2.89, 5.963], [-8.476, 2.89, 5.963], [-4.492, 3.999, 5.5], [-10.056, 3.999, 5.5], [-3.855, 1.121, 5.5], [-9.42, 1.121, 5.5], [-8.386, 4.987, 22.656], [-8.348, 7.96, 21.985], [-11.104, 6.515, 22.02], [-14.006, 6.091, 22.691], [-16.793, 5.622, 21.981], [-11.037, 3.74, 22.622], [-13.806, 8.916, 22.016], [-16.606, 8.47, 22.704], [-6.962, 3.735, 24.715], [-6.971, 6.608, 24.627], [-9.774, 5.81, 24.73], [-12.5, 5.011, 24.694], [-15.292, 4.383, 24.654], [-9.689, 8.683, 24.728], [-12.485, 7.898, 24.627], [-15.3, 7.258, 24.733], [-8.341, 4.732, 27.004], [-8.341, 7.61, 27.004], [-11.123, 6.89, 27.004], [-13.906, 6.171, 27.004], [-16.688, 5.452, 27.004], [-11.123, 4.013, 27.004], [-13.906, 9.049, 27.004], [-16.688, 8.329, 27.004], [-6.95, 3.653, 29.335], [-6.95, 6.531, 29.335], [-9.732, 5.811, 29.335], [-12.514, 5.092, 29.335], [-15.297, 4.372, 29.335], [-9.732, 8.689, 29.335], [-12.514, 7.97, 29.335], [-15.297, 7.25, 29.335]]}, "structure_relaxed_by_DFT": {"cell_angstrom": [[0.0, 5.755, 0.0], [-11.13, 0.0, 0.0], [0.0, 0.0, 34.835]], "elements": ["Ca", "Ca", "Ca", "Ca", "O", "O", "O", "O", "O", "O", "O", "O", "Zr", "Zr", "Zr", "Zr", "O", "O", "O", "O", "Ca", "Ca", "Ca", "Ca", "O", "O", "O", "O", "O", "O", "O", "O", "Zr", "Zr", "Zr", "Zr", "O", "O", "O", "O", "Ca", "Ca", "Ca", "Ca", "O", "O", "O", "O", "O", "O", "O", "O", "Zr", "Zr", "Zr", "Zr", "O", "O", "O", "O", "Ca", "Ca", "Ca", "Ca", "O", "O", "O", "O", "O", "O", "O", "O", "Zr", "Zr", "Zr", "Zr", "O", "O", "O", "O", "Ta", "Ta", "Ta", "Ta", "Ta", "Ta", "Ta", "Ta", "Ta", "Ta", "Ta", "Ta", "Ta", "Ta", "Ta", "Ta", "Ta", "Ta", "Ta", "Ta", "Ta", "Ta", "Ta", "Ta", "Ta", "Ta", "Ta", "Ta", "Ta", "Ta", "Ta", "Ta"], "positions_angstrom": [[-2.596, 5.587, 19.728], [-8.311, 5.641, 19.644], [-5.636, 2.539, 19.705], [-0.139, 2.817, 19.669], [-2.434, 3.174, 19.924], [-8.036, 2.397, 19.954], [-0.275, 0.498, 19.933], [-5.927, 0.123, 19.924], [-3.79, 1.097, 18.242], [-9.319, 1.041, 17.965], [-4.566, 3.923, 18.166], [-9.969, 4.083, 18.346], [-2.832, 2.9, 17.874], [-8.363, 2.851, 17.892], [-5.505, 5.734, 17.876], [-11.078, 5.824, 17.867], [-1.686, 4.669, 17.585], [-7.26, 4.609, 17.58], [-1.038, 1.824, 17.498], [-6.591, 1.75, 17.503], [-2.706, 0.307, 15.878], [-8.31, 0.281, 15.891], [-0.055, 3.183, 15.83], [-5.614, 3.165, 15.889], [-3.346, 2.645, 15.866], [-8.908, 2.698, 15.877], [-4.963, 5.515, 15.865], [-10.591, 5.495, 15.861], [-1.091, 1.726, 14.334], [-6.653, 1.725, 14.346], [-1.697, 4.604, 14.343], [-7.247, 4.603, 14.35], [-5.569, -0.006, 13.869], [-11.138, -0.006, 13.857], [-2.782, 2.875, 13.858], [-8.33, 2.874, 13.872], [-4.474, 4.015, 13.42], [-10.043, 4.008, 13.434], [-3.871, 1.138, 13.428], [-9.432, 1.132, 13.45], [-2.859, 5.455, 11.866], [-8.423, 5.455, 11.866], [-5.488, 2.578, 11.866], [-11.053, 2.578, 11.866], [-2.177, 3.12, 11.866], [-7.742, 3.12, 11.866], [-0.605, 0.242, 11.866], [-6.17, 0.242, 11.866], [-3.911, 1.182, 10.366], [-9.476, 1.182, 10.366], [-4.437, 4.059, 10.365], [-10.001, 4.059, 10.365], [-2.78, 2.863, 9.888], [-8.345, 2.863, 9.888], [-5.567, 5.741, 9.888], [-0.002, 5.741, 9.888], [-1.665, 4.584, 9.385], [-7.23, 4.584, 9.385], [-1.117, 1.706, 9.384], [-6.682, 1.706, 9.384], [-2.625, 0.254, 7.749], [-8.19, 0.254, 7.749], [-0.157, 3.131, 7.749], [-5.721, 3.131, 7.749], [-3.417, 2.656, 7.872], [-8.982, 2.656, 7.872], [-4.93, 5.534, 7.872], [-10.495, 5.534, 7.872], [-1.201, 1.574, 6.319], [-6.766, 1.574, 6.319], [-1.581, 4.452, 6.319], [-7.146, 4.452, 6.319], [-5.436, 0.012, 5.963], [-11.0, 0.012, 5.963], [-2.911, 2.89, 5.963], [-8.476, 2.89, 5.963], [-4.492, 3.999, 5.5], [-10.056, 3.999, 5.5], [-3.855, 1.121, 5.5], [-9.42, 1.121, 5.5], [-8.379, 4.995, 22.628], [-8.354, 7.94, 21.977], [-11.117, 6.478, 22.014], [-14.019, 6.014, 22.658], [-16.807, 5.661, 21.938], [-11.075, 3.68, 22.62], [-13.805, 8.868, 21.969], [-16.594, 8.518, 22.656], [-6.965, 3.723, 24.681], [-6.986, 6.611, 24.567], [-9.787, 5.806, 24.685], [-12.499, 4.995, 24.673], [-15.298, 4.371, 24.585], [-9.674, 8.655, 24.687], [-12.481, 7.865, 24.572], [-15.302, 7.25, 24.686], [-8.339, 4.725, 26.917], [-8.339, 7.603, 26.917], [-11.121, 6.883, 26.917], [-13.904, 6.164, 26.917], [-16.686, 5.444, 26.917], [-11.121, 4.006, 26.917], [-13.904, 9.042, 26.917], [-16.686, 8.322, 26.917], [-6.948, 3.646, 29.247], [-6.948, 6.524, 29.247], [-9.73, 5.804, 29.247], [-12.513, 5.085, 29.247], [-15.295, 4.365, 29.247], [-9.73, 8.682, 29.247], [-12.513, 7.962, 29.247], [-15.295, 7.243, 29.247]]}, "run_times": ["search of a film's placings with PET-MAD (112 atoms): 65 s on 16 vCPUs (Intel Xeon).", "r²SCAN+rVV10 relaxation of a slab, 5 runs (32 to 112 atoms): 72 to 1,019 s each on 16 vCPUs (AMD EPYC).", "r²SCAN+rVV10 levels of a slab (112 atoms): 122 s on 16 vCPUs (AMD EPYC)."]}